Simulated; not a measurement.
{"formula": "YFe6In6", "space_group": "Immm", "property": "plasma frequency and Fermi velocity", "method": {"name": "r²SCAN", "program": "The DFT code and BoltzTraP2 26.3.1", "known_error": "In our tests on 28 metals, its plasma frequencies missed the measured ones by 13% in the median and were mostly too high, most of all in the magnets Fe and FeSn, at 1.7 and 2.6 times the measured."}, "notes": ["BoltzTraP2 interpolated the bands from 2811 irreducible k-points. The sums over the Fermi surface are at 300 K, without spin–orbit coupling. The plasma frequency is Drude's, unscreened. All electrons are taken to have one mean free path λ, which isn't calculated. Correlations that make electrons heavier are left out.", "These are the figures of the magnetic order that is given, and can change much with that order.", "The remaining notes are on the crystal's structure and ground state.", "r²SCAN puts the magnetic metals Cr, Fe and Co too low in energy beside many of their compounds, so one that has been made can seem unstable, most of all where that element is among its competing phases.", "r²SCAN can give a metal moments that are too large, or that the real one lacks, and can choose the wrong order."], "structure": {"cell": {"a": 5.318, "b": 9.188, "c": 9.356}, "sites": [["Y", "2a", 0, 0, 0], ["Fe", "4j", 0.5, 0, 0.2402], ["Fe", "8k", 0.25, 0.25, 0.25], ["In", "4g", 0, 0.3422, 0], ["In", "4h", 0, 0.3194, 0.5], ["In", "4i", 0, 0, 0.3281]], "relaxed_in": "r²SCAN", "starting_structure": "a calculated one from the Open Quantum Materials Database"}, "values": {"plasma_frequency_eV": 3.39, "rms_fermi_velocity_1e5_m_per_s": 3.53, "resistivity_times_mean_free_path_1e-16_ohm_m2": 19.2, "lowest_plasma_frequency_eV": 3.11, "highest_plasma_frequency_eV": 3.76, "resistivity_times_mean_free_path_along_best_axis_1e-16_ohm_m2": 15.1, "resistivity_times_mean_free_path_along_worst_axis_1e-16_ohm_m2": 24.8, "spin_polarisation_of_current_percent": 59}, "ground_state": {"method": "r²SCAN", "program": "dft", "energy_above_hull_meV_per_atom": 100, "magnetic_order": "ferromagnetic"}, "notes_on_the_results": {"notes": ["The plasma frequency is 3.76 eV along a, 3.28 along b and 3.11 along c, with a root mean square of 3.39.", "The resistivity times λ is 15.1 × 10⁻¹⁶ Ω m² along a, 20.1 along b and 24.8 along c, with a harmonic mean of 19.2.", "The mean plasma frequency is 3.03 eV for the majority spin and 1.53 eV for the minority spin, which add in squares. In these sums the two spins have 0.18 and 0.44 states per eV and atom, with root-mean-square velocities of 5.92 and 1.89 × 10⁵ m/s. With one relaxation time, the current's spin polarisation is 59%, in favour of the majority spin."]}, "run_times": {"this_property": ["r²SCAN single point with band energies, 16 runs (13 atoms, 384 k-points, spin-polarised): from 32 s (bands at 320 k-points) to 89 s (bands at 469 k-points) on 16 vCPUs, summing to 18 min.", "BoltzTraP2, band interpolation and Boltzmann transport, 5 runs (13 atoms): from 6 s (16 bands, 59 irreducible k-points) to 55 s (17 bands, 2,811 irreducible k-points) on 4 vCPUs (AMD EPYC), summing to 96 s.", "Together these used 4.8 vCPU-hours."]}}